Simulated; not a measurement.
{"formula": "LaMoO4", "space_group": "C2/c", "property": "electric field gradients and quadrupole couplings", "method": {"name": "r²SCAN+U (U = 2.7 eV on Mo)", "program": "dft", "known_error": "In our tests on 74 crystals, none a known magnet or with a U, 83 quadrupole couplings lay typically 10% from the measured ones, but small ones can be far off, and in four salts with nearly degenerate d orbitals Fe's Mössbauer splittings were mostly 1.6 to 3 times too large."}, "notes": ["The gradients are for atoms at rest. Vzz is the tensor's principal value of largest size. A coupling is the size of eQVzz/h, for the isotope's tabulated quadrupole moment Q (Stone, IAEA, INDC(NDS)-0833, 2021). A site's number counts its element's sites in the structure's order.", "The gradients are those of the magnetic state, whose order, uneven filling of the orbitals or slight distortion can give a site a gradient or an asymmetry that the structure's symmetry forbids. Where it makes a site's atoms differ, the largest is given. An NQR line leaves out the hyperfine field of that order, which would split it.", "The remaining notes are on the crystal's structure and ground state.", "The gap in r²SCAN+U may be too narrow, but a U on Mo or W can also open a gap in a crystal that is really a metal.", "r²SCAN+U can choose the wrong magnetic order, or give one to a crystal that really has none.", "A U can give moments to a compound with one d electron that really has none, as it does the metal SrVO₃, and VO₂, whose ions really pair."], "caution": "Some of these results are doubtful; see the notes after them.", "values": {"sites": {"La": {"Vzz_1e21_V_per_m2": 9.37, "asymmetry": 0.99, "isotope": "139La", "quadrupole_coupling_size_MHz": 46.6, "highest_NQR_line_MHz": 8.94}, "Mo": {"Vzz_1e21_V_per_m2": 4.08, "asymmetry": 0.37, "isotope": "95Mo", "quadrupole_coupling_size_MHz": 2.17, "highest_NQR_line_MHz": 0.634}, "O1": {"Vzz_1e21_V_per_m2": -4.42, "asymmetry": 0.75, "isotope": "17O", "quadrupole_coupling_size_MHz": 2.74, "highest_NQR_line_MHz": 0.755}, "O2": {"Vzz_1e21_V_per_m2": 3.31, "asymmetry": 0.92, "isotope": "17O", "quadrupole_coupling_size_MHz": 2.05, "highest_NQR_line_MHz": 0.549}}}, "structure": {"cell": {"a": 7.212, "b": 11.55, "c": 5.153, "beta": 129.7}, "sites": [["La", "4e", 0, 0.1333, 0.25], ["Mo", "4e", 0, 0.5966, 0.25], ["O", "8f", 0.1382, 0.2985, 0.6447], ["O", "8f", 0.2297, 0.4655, 0.187]], "relaxed_in": "r²SCAN+U (U = 2.7 eV on Mo)", "starting_structure": "a calculated one from the Alexandria database"}, "ground_state": {"method": "r²SCAN+U", "program": "dft", "energy_above_hull_meV_per_atom": 10, "magnetic_order": "antiferromagnetic"}, "notes_on_the_results": {"notes": ["Where the asymmetry is near 1, Vzz's sign and axis say little.", "The remaining notes are on the crystal's structure and ground state.", "Learned potentials relaxed some other structures of this formula and put them higher, and DFT didn't calculate them, so one may still be lower.", "The electrons with a U may settle in several states, and this is the lowest that a search found in this cell.", "A U works against bonds between atoms of Mo or W, and favours moments in their place: in our tests with r²SCAN, it removed the pairs of MoO₂'s measured structure, and took the real La₂Mo₂O₇ from 9 to 67 meV per atom above the hull. Here such atoms have moments and lie near enough to bond, so those moments, the structure and any gap may be false, and the crystal may seem more stable than it is."]}, "run_times": {"this_property": ["r²SCAN+U single point with electric field gradients (24 atoms, 120 k-points, spin-polarised): 62 s on 16 vCPUs (Intel Xeon)."]}}